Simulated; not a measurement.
{"formula": "SrRh2Zn2B", "space_group": "P4/mmm", "property": "optical response and colour of a metal", "method": {"name": "r²SCAN", "program": "dft", "known_error": "In our tests on 21 metals, its reflectance near 633 nm missed the measured one by 4 percentage points in the median, but by 19 to 28 in copper, TiN and AuAl₂, and in an earlier test by 38 in VN."}, "notes": ["The spectrum is that of independent particles, without local fields or spin–orbit coupling. The free electrons' damping isn't calculated, but taken as 0.1 eV. The transitions between bands are smeared by 0.1 eV, and their lifetimes, which would smooth peaks and dips, are left out.", "A reflectance is a flat surface's at normal incidence, and the colour is that of its mirror reflection in daylight. They and ε are means over polarisations. The film is free-standing and has that mean ε, and the sunlight is AM1.5G. The sphere is far smaller than the wavelength, and a value for a range is a mean over photon energy. The dip is the lowest clear local minimum from 390 to 750 nm, and its place is only rough.", "The lowest plasmon is taken as the first energy at which ε₁ rises through zero with an ε₂ under 2, or under 5 if that zero is sharp. The strongest peak of energy loss can lie far higher. Over 8 eV ε₁ often grazes zero, so the plasmon can be many eV wide, and another zero could have counted. Its energy hasn't been tested against measurement."], "structure": {"cell": {"a": 4.142, "c": 5.789}, "sites": [["Sr", "1a", 0, 0, 0], ["Rh", "2e", 0, 0.5, 0.5], ["Zn", "2h", 0.5, 0.5, 0.2299], ["B", "1b", 0, 0, 0.5]], "relaxed_in": "r²SCAN", "starting_structure": "a calculated one from the Alexandria database"}, "values": {"unscreened_plasma_energy_of_free_electrons_eV": 3.86, "least_unscreened_plasma_energy_over_polarisations_eV": 3.8, "polarisation_of_plasmon_and_onset": "none, as they are those of the mean ε", "lowest_plasmon_eV": 13.87, "interband_onset_eV": null, "reflectance_percent": {"450 nm": 42, "550 nm": 41, "633 nm": 46, "650 nm": 48}, "permittivity_at_633_nm": {"ε1": -1.3, "ε2": 14}, "dip_in_reflectance": {"wavelength_nm": 560, "reflectance_percent": 40}, "interband_ε2": {"0.5 eV": 9.5, "0.75 eV": 15, "1 eV": 19, "1.25 eV": 21, "1.5 eV": 20, "2 eV": 13, "3 eV": 11, "5 eV": 4.6}, "plasmonic_quality_−ε1/ε2_at_633_nm": 0.1, "colour_CIELAB": {"L*": 71, "a*": 3, "b*": -1, "C*": 3}, "sunlight_absorbed_by_an_opaque_piece_percent": 51, "daylight_through_a_10_nm_film_percent": 37, "width_of_hyperbolic_range_eV": 0.0, "absorption_of_a_small_sphere_in_water_um2_per_um3": {"400 to 700 nm": 18, "700 to 1350 nm": 6.5}, "mean_interband_ε2_from_800_to_2500_nm": 18}, "ground_state": {"method": "r²SCAN", "program": "dft", "energy_above_hull_meV_per_atom": 1, "magnetic_order": "none"}, "notes_on_the_results": {"notes": ["The free electrons' plasma energy is 3.86 eV (3.8 across c and 4.0 along c). The mean ε₁ first rises through zero at 0.74 eV, but with an ε₂ of 18 that is too damped to count as a plasmon. The lowest zero that is sharp, or has little loss, is the plasmon at 13.87 eV.", "Up to 8 eV, the mean ε₂ of the transitions between bands has local peaks of 22 at 1.4 eV, 13 at 2.8 eV and 6.8 at 6.0 eV. It is already over 1 at 0.3 eV, the lowest energy that is looked at, so no onset is given. A clear window, in which it stays under 1 just above the plasmon, is looked for only where the plasmon lies under 5 eV.", "At 633 nm, by axis, ε is −2.5 + 18i across c and 0.99 + 5.2i along c. Depending on the polarisation, it reflects 55% across c and 28% along c, a contrast of 27 points.", "Between 0.5 and 5 eV, a small sphere of it in water absorbs with its most prominent peak at 4.80 eV, where its cross-section for each volume is 64 μm² per μm³ and ε is −1.6 + 6.2i for the polarisation that absorbs most. The sphere's plasmon needs ε₁ near −3.5 and a small ε₂.", "From 4.19 eV to 5.38 eV, ε₁ is negative for one polarisation and positive for another, and that is the widest of several such stretches. But to count as hyperbolic it has to be larger in size than ε₂ in both, and no such range is 0.05 eV wide. Within that stretch it comes nearest at 5.00 eV, where ε is 2.4 + 4.4i across c and −1.9 + 4.9i along c."]}, "run_times": {"this_property": ["r²SCAN single point with independent-particle optics (6 atoms, 576 k-points, 83 bands, k·p interpolation between the k-points): 47 s on 4 vCPUs (AMD EPYC)."]}}